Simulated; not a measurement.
{"formula": "Sr2NiIrGe2", "space_group": "Ibam", "property": "optical response and colour of a metal", "method": {"name": "r²SCAN+rVV10", "program": "dft", "known_error": "In our tests on 21 metals, its reflectance near 633 nm missed the measured one by 4 percentage points in the median, but by 19 to 28 in copper, TiN and AuAl₂, and in an earlier test by 38 in VN."}, "notes": ["The spectrum is that of independent particles, without local fields or spin–orbit coupling. The free electrons' damping isn't calculated, but taken as 0.1 eV. The transitions between bands are smeared by 0.1 eV, and their lifetimes, which would smooth peaks and dips, are left out.", "A reflectance is a flat surface's at normal incidence, and the colour is that of its mirror reflection in daylight. They and ε are means over polarisations. The film is free-standing and has that mean ε, and the sunlight is AM1.5G. The sphere is far smaller than the wavelength, and a value for a range is a mean over photon energy. The dip is the lowest clear local minimum from 390 to 750 nm, and its place is only rough.", "Local fields would change ε most for light polarised perpendicular to its layers.", "The lowest plasmon is taken as the first energy at which ε₁ rises through zero with an ε₂ under 2, or under 5 if that zero is sharp. The strongest peak of energy loss can lie far higher. Over 8 eV ε₁ often grazes zero, so the plasmon can be many eV wide, and another zero could have counted. Its energy hasn't been tested against measurement."], "values": {"unscreened_plasma_energy_of_free_electrons_eV": 2.9, "least_unscreened_plasma_energy_over_polarisations_eV": 2.57, "polarisation_of_plasmon_and_onset": "along c", "lowest_plasmon_eV": 13.14, "interband_onset_eV": null, "reflectance_percent": {"450 nm": 30, "550 nm": 43, "633 nm": 52, "650 nm": 53}, "permittivity_at_633_nm": {"ε1": -2.7, "ε2": 12}, "dip_in_reflectance": {"wavelength_nm": 460, "reflectance_percent": 30}, "interband_ε2": {"0.5 eV": 31, "0.75 eV": 27, "1 eV": 24, "1.25 eV": 19, "1.5 eV": 16, "2 eV": 12, "3 eV": 8.0, "5 eV": 4.5}, "plasmonic_quality_−ε1/ε2_at_633_nm": 0.22, "colour_CIELAB": {"L*": 72, "a*": 6, "b*": 16, "C*": 18}, "sunlight_absorbed_by_an_opaque_piece_percent": 50, "daylight_through_a_10_nm_film_percent": 45, "width_of_hyperbolic_range_eV": 0.0, "absorption_of_a_small_sphere_in_water_um2_per_um3": {"400 to 700 nm": 25, "700 to 1350 nm": 7.8}, "mean_interband_ε2_from_800_to_2500_nm": 23}, "structure": {"cell": {"a": 5.655, "b": 17.604, "c": 5.829}, "sites": [["Sr", "8j", 0.248, 0.3474, 0], ["Ni", "4a", 0, 0, 0.25], ["Ir", "4b", 0.5, 0, 0.25], ["Ge", "8j", 0.2387, 0.0743, 0]], "relaxed_in": "r²SCAN+rVV10", "starting_structure": "a calculated one from the Alexandria database"}, "ground_state": {"method": "r²SCAN+rVV10", "program": "dft", "energy_above_hull_meV_per_atom": 32, "magnetic_order": "none"}, "notes_on_the_results": {"notes": ["The free electrons' plasma energy is 2.90 eV (2.6 along a, 2.6 along b and 3.5 along c). The plasmon is given for light polarised along c, where the crystal conducts best. That polarisation's ε₁ first rises through zero at 1.26 eV, but with an ε₂ of 17 that is too damped to count as a plasmon. The lowest zero that is sharp, or has little loss, is the plasmon at 13.14 eV.", "For light polarised along c, the ε₂ of the transitions between bands is already over 1 at 0.3 eV, the lowest energy that is looked at, so no onset is given. A clear window, in which it stays under 1 just above the plasmon, is looked for only where the plasmon lies under 5 eV.", "At 633 nm, depending on the polarisation, it reflects 51% along a, 54% along b and 52% along c, a contrast of 3 points.", "Between 0.5 and 5 eV, a small sphere of it in water absorbs with its most prominent peak at 2.24 eV, where its cross-section for each volume is 34 μm² per μm³ and ε is −1.9 + 3.7i for the polarisation that absorbs most. By 5 eV that cross-section has risen further, to 71. The sphere's plasmon needs ε₁ near −3.5 and a small ε₂.", "From 3.27 eV to 5.21 eV, ε₁ is negative for one polarisation and positive for another, and that is the widest of several such stretches. But to count as hyperbolic it has to be larger in size than ε₂ in both, and no such range is 0.05 eV wide. Within that stretch it comes nearest at 3.96 eV, where ε is −2.7 + 5.8i along a, 5.1 + 5.0i along b and −1.2 + 6.4i along c."]}, "run_times": {"this_property": ["r²SCAN+rVV10 single point with independent-particle optics (12 atoms, 240 k-points, 120-point k-mesh for the optics, 205 bands, k·p interpolation between the k-points): 41 s on 16 vCPUs (AMD EPYC)."]}}